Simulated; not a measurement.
{"material": "amorphous Ga₀.₉Si₀.₁O₁.₅₅ on 4H-SiC", "family": "amorphous insulators on GaN and silicon carbide", "design": {"channel": "4H-SiC", "host": "Ga", "guest": "Si", "share": 0.1, "nitrogen": 0}, "what": "one cell of amorphous Ga₀.₉Si₀.₁O₁.₅₅", "formula": "Ga44O76Si5", "method": "Quenched from the melt with the learned potential PET-MAD, which also gave the vibrations, and relaxed with its cell in r²SCAN (our DFT code). The gap with vibrations is from one snapshot, so its difference from the gap at rest is noisy. A gap is at Γ. It passes over one filled level for every 20 anions, and up to as many empty ones that are spread over fewer than ten atoms. The optical permittivity is from r²SCAN in VASP.", "check_against_measurements": {"summary": "Barriers for holes were compared with 18 photoemission values from three groups, mostly of simple oxides on GaN. A change of insulator within one group's values was 0.63 eV off, against 1.03 eV for predicting no change, but among the metal oxides alone it was hardly better than predicting no change. Barriers for electrons failed the same check (1.6 eV off, no better than no change), and oxynitrides, the interface's own dipole and the other properties are unchecked.", "properties": {"barrier for holes": {"bar": "missed, with an error in a change of 0.63 eV, where 0.5 was allowed and predicting no change gives 1.03", "least_change_taken_as_resolved": "0.65 eV"}}, "failed": {"barrier for electrons": "an error in a change of 1.63 eV, against a bar of 0.50 and 1.60 for predicting no change"}}, "known_limit": "Against 12 measured cases on GaN and SiC, ten of this method's conduction edges were within about 0.8 eV, as often high as low. MgO's was about 3 eV too low, and that of an oxide of Al and Ti 1.5 eV too high. So a change in the barrier for electrons between insulators was no better than predicting none.", "caveats": ["By our own rule, a cell is partly crystallised if its cations' strongest Bragg peak is over half a perfect crystal's. Glassy ones have 0.15 to 0.4 of it, and some lie between.", "The hybrid's gaps of these glasses can miss those of real films by about 2 eV either way. Silica's is 9.9 eV against a measured 8.9 (Afanas'ev and Stesmans, 2000), and MgO's barriers on GaN are 2.3 eV for holes and 0.1 for electrons, against a measured 1.2 and 2.8 (Supardan and colleagues, 2019)."], "quench_ps": 14.7, "partly_crystallised": false, "density_g_cm3": 4.433, "optical_permittivity_zz": 3.065, "gap_ev": {"r2scan": 2.964, "hse06": 4.127, "dielectric_dependent_pbe0": 5.65, "dielectric_dependent_pbe0_with_vibrations": 5.488}, "cations": {"Ga": {"anions_around": 4.409, "median_bond_angstrom": 1.883}, "Si": {"anions_around": 4.0, "median_bond_angstrom": 1.627}}, "largest_force_left_ev_angstrom": 0.064, "structure_from_learned_potential": {"lattice_angstrom": [[11.854, 0.0, 0.0], [0.0, 11.854, 0.0], [0.0, 0.0, 11.854]], "sites_fractional": [["Ga", 0.5444, 0.1271, 0.6815], ["O", 0.5478, 0.2569, 0.2943], ["O", 0.7741, 0.918, 0.3684], ["O", 0.4916, 0.3785, 0.0811], ["Ga", 0.8068, 0.4817, 0.32], ["Ga", 0.1047, 0.5708, 0.1373], ["O", 0.4755, 0.2329, 0.598], ["Ga", 0.1293, 0.294, 0.4553], ["Ga", 0.0338, 0.7436, 0.6], ["Ga", 0.7033, 0.2573, 0.3208], ["Ga", 0.5218, 0.2363, 0.0237], ["O", 0.0067, 0.0546, 0.3903], ["O", 0.733, 0.1337, 0.4189], ["O", 0.3238, 0.1358, 0.2327], ["O", 0.1251, 0.2345, 0.3107], ["Ga", 0.6583, 0.456, 0.7904], ["Ga", 0.248, 0.277, 0.2237], ["O", 0.0439, 0.3022, 0.913], ["Ga", 0.4772, 0.1263, 0.2459], ["Ga", 0.5367, 0.474, 0.526], ["O", 0.5125, 0.6267, 0.5585], ["Ga", 0.8025, 0.1019, 0.0943], ["O", 0.0964, 0.4054, 0.1423], ["O", 0.0501, 0.0246, 0.95], ["O", 0.6383, 0.0457, 0.5786], ["O", 0.7599, 0.7064, 0.5558], ["O", 0.1283, 0.6474, 0.2827], ["Si", 0.9209, 0.7193, 0.1294], ["O", 0.1523, 0.815, 0.6639], ["O", 0.9161, 0.3774, 0.2725], ["O", 0.9509, 0.6988, 0.7266], ["O", 0.3435, 0.8193, 0.7863], ["O", 0.6384, 0.128, 0.7988], ["Ga", 0.7305, 0.3779, 0.0789], ["O", 0.6295, 0.8094, 0.1894], ["O", 0.9512, 0.5898, 0.1484], ["O", 0.688, 0.4261, 0.2194], ["O", 0.5082, 0.1043, 0.0966], ["O", 0.9175, 0.5725, 0.3936], ["Ga", 0.2586, 0.0841, 0.0957], ["Ga", 0.043, 0.107, 0.2555], ["O", 0.3455, 0.3893, 0.2606], ["O", 0.6656, 0.2738, 0.984], ["Ga", 0.3324, 0.464, 0.3958], ["Ga", 0.6119, 0.7452, 0.5762], ["Ga", 0.514, 0.4112, 0.2362], ["Si", 0.2391, 0.7418, 0.7383], ["Ga", 0.3885, 0.3461, 0.8417], ["Ga", 0.4193, 0.0408, 0.8983], ["Ga", 0.036, 0.6139, 0.848], ["O", 0.5485, 0.8055, 0.7075], ["O", 0.1146, 0.5365, 0.9772], ["O", 0.423, 0.6358, 0.9315], ["O", 0.359, 0.8194, 0.2706], ["O", 0.2629, 0.2405, 0.5114], ["O", 0.2929, 0.0102, 0.9724], ["Ga", 0.2794, 0.6913, 0.2594], ["O", 0.8111, 0.7385, 0.051], ["O", 0.863, 0.4887, 0.6203], ["Ga", 0.9142, 0.9544, 0.4476], ["Ga", 0.7775, 0.3692, 0.5734], ["O", 0.5065, 0.4813, 0.3762], ["O", 0.3693, 0.8394, 0.5308], ["O", 0.0772, 0.5976, 0.5538], ["O", 0.5129, 0.5752, 0.1604], ["Ga", 0.9268, 0.4152, 0.8857], ["Ga", 0.7802, 0.8929, 0.2113], ["O", 0.2251, 0.2425, 0.0699], ["Ga", 0.3646, 0.6762, 0.5378], ["Ga", 0.5175, 0.5201, 0.0036], ["O", 0.0155, 0.3329, 0.5474], ["O", 0.8857, 0.382, 0.0479], ["O", 0.8478, 0.1459, 0.9493], ["O", 0.7116, 0.9742, 0.0919], ["Si", 0.7626, 0.1131, 0.5558], ["O", 0.434, 0.2051, 0.8986], ["Ga", 0.2715, 0.5938, 0.9588], ["O", 0.6261, 0.7397, 0.9449], ["Ga", 0.4371, 0.8734, 0.3864], ["Ga", 0.034, 0.941, 0.075], ["O", 0.7217, 0.6259, 0.3313], ["Si", 0.3533, 0.2944, 0.596], ["Si", 0.9697, 0.3452, 0.1551], ["O", 0.7905, 0.3624, 0.8165], ["O", 0.7788, 0.2262, 0.6263], ["Ga", 0.8203, 0.6269, 0.6776], ["O", 0.708, 0.6056, 0.782], ["Ga", 0.4216, 0.8926, 0.6699], ["Ga", 0.0743, 0.5621, 0.3999], ["O", 0.0391, 0.4729, 0.7749], ["Ga", 0.8418, 0.7119, 0.4028], ["O", 0.3847, 0.423, 0.5432], ["Ga", 0.4929, 0.7655, 0.8607], ["O", 0.1801, 0.6864, 0.8506], ["O", 0.2932, 0.6401, 0.6656], ["O", 0.3223, 0.6225, 0.3998], ["O", 0.8811, 0.7768, 0.251], ["Ga", 0.0034, 0.1642, 0.9694], ["O", 0.173, 0.4412, 0.4069], ["O", 0.8958, 0.5717, 0.9068], ["Ga", 0.6181, 0.6607, 0.2249], ["O", 0.5781, 0.8385, 0.4549], ["O", 0.7583, 0.2186, 0.1812], ["O", 0.5043, 0.9105, 0.9355], ["O", 0.5181, 0.4357, 0.8526], ["Ga", 0.1646, 0.3696, 0.9913], ["O", 0.9902, 0.208, 0.1319], ["O", 0.3046, 0.3161, 0.7206], ["O", 0.5082, 0.0122, 0.3501], ["Ga", 0.754, 0.6411, 0.9411], ["O", 0.856, 0.0185, 0.5746], ["O", 0.0288, 0.7882, 0.0789], ["Ga", 0.614, 0.867, 0.0379], ["O", 0.639, 0.4272, 0.6318], ["O", 0.955, 0.8038, 0.479], ["O", 0.6785, 0.5103, 0.9917], ["O", 0.7433, 0.3745, 0.4229], ["Ga", 0.6425, 0.9839, 0.4266], ["O", 0.1371, 0.015, 0.1693], ["Ga", 0.7415, 0.2166, 0.8588], ["Ga", 0.0205, 0.4637, 0.6232], ["O", 0.9077, 0.0003, 0.1644], ["O", 0.297, 0.433, 0.9356], ["O", 0.4298, 0.0312, 0.7334], ["O", 0.2565, 0.6237, 0.1165]]}, "structure_after_r2scan": {"lattice_angstrom": [[12.108, -0.026, -0.253], [-0.026, 11.725, 0.125], [-0.253, 0.125, 11.68]], "sites_fractional": [["Ga", 0.5437, 0.1237, 0.6824], ["O", 0.5505, 0.2577, 0.2918], ["O", 0.7728, 0.9167, 0.3682], ["O", 0.4937, 0.3761, 0.0765], ["Ga", 0.8139, 0.477, 0.3247], ["Ga", 0.1037, 0.5733, 0.1376], ["O", 0.4769, 0.236, 0.5993], ["Ga", 0.1328, 0.2961, 0.4552], ["Ga", 0.0361, 0.7442, 0.599], ["Ga", 0.7041, 0.2584, 0.32], ["Ga", 0.528, 0.2346, 0.0194], ["O", 0.0018, 0.0582, 0.3957], ["O", 0.7292, 0.1318, 0.4231], ["O", 0.3265, 0.1338, 0.2284], ["O", 0.1309, 0.2306, 0.3121], ["Ga", 0.6542, 0.4605, 0.7963], ["Ga", 0.248, 0.2732, 0.2238], ["O", 0.0359, 0.3046, 0.913], ["Ga", 0.4768, 0.1273, 0.2421], ["Ga", 0.5366, 0.474, 0.5251], ["O", 0.5144, 0.6255, 0.5632], ["Ga", 0.8041, 0.1017, 0.0951], ["O", 0.0954, 0.4055, 0.1441], ["O", 0.051, 0.0269, 0.953], ["O", 0.6369, 0.0419, 0.5829], ["O", 0.7597, 0.709, 0.5584], ["O", 0.1286, 0.6543, 0.282], ["Si", 0.9203, 0.718, 0.1302], ["O", 0.1561, 0.8168, 0.6575], ["O", 0.922, 0.3757, 0.2769], ["O", 0.9552, 0.7019, 0.7249], ["O", 0.345, 0.8193, 0.7837], ["O", 0.6348, 0.1243, 0.8056], ["Ga", 0.7342, 0.375, 0.0798], ["O", 0.6331, 0.805, 0.1899], ["O", 0.9525, 0.5874, 0.1489], ["O", 0.6948, 0.424, 0.2198], ["O", 0.5127, 0.1014, 0.0957], ["O", 0.9218, 0.5729, 0.3949], ["Ga", 0.2505, 0.0812, 0.0929], ["Ga", 0.0452, 0.1049, 0.2601], ["O", 0.3457, 0.3878, 0.2574], ["O", 0.6673, 0.2741, 0.9801], ["Ga", 0.3302, 0.466, 0.3899], ["Ga", 0.6144, 0.7436, 0.5838], ["Ga", 0.5112, 0.411, 0.234], ["Si", 0.242, 0.7406, 0.7343], ["Ga", 0.3838, 0.3514, 0.8429], ["Ga", 0.4146, 0.0418, 0.9], ["Ga", 0.0362, 0.6165, 0.8475], ["O", 0.5454, 0.8062, 0.709], ["O", 0.1125, 0.5394, 0.978], ["O", 0.42, 0.6355, 0.9336], ["O", 0.3589, 0.8252, 0.2641], ["O", 0.2677, 0.2407, 0.506], ["O", 0.2915, 0.0094, 0.9719], ["Ga", 0.2759, 0.699, 0.2578], ["O", 0.8138, 0.7411, 0.0453], ["O", 0.8641, 0.4884, 0.6196], ["Ga", 0.9091, 0.9581, 0.4515], ["Ga", 0.7726, 0.3683, 0.5837], ["O", 0.5107, 0.4855, 0.3722], ["O", 0.3711, 0.8404, 0.5256], ["O", 0.0795, 0.5977, 0.5555], ["O", 0.5183, 0.5716, 0.1568], ["Ga", 0.9221, 0.4186, 0.8844], ["Ga", 0.7806, 0.8897, 0.2107], ["O", 0.2153, 0.2407, 0.068], ["Ga", 0.3697, 0.6754, 0.5387], ["Ga", 0.5204, 0.5212, 0.0], ["O", 0.0247, 0.3319, 0.5478], ["O", 0.8846, 0.3835, 0.0485], ["O", 0.8471, 0.1452, 0.9486], ["O", 0.7123, 0.9742, 0.089], ["Si", 0.7585, 0.1088, 0.563], ["O", 0.4323, 0.2067, 0.8964], ["Ga", 0.2717, 0.5947, 0.9609], ["O", 0.6227, 0.7373, 0.9463], ["Ga", 0.4389, 0.8747, 0.3838], ["Ga", 0.0308, 0.9403, 0.0791], ["O", 0.7253, 0.6202, 0.3368], ["Si", 0.3563, 0.2958, 0.5939], ["Si", 0.9713, 0.3462, 0.158], ["O", 0.7863, 0.3657, 0.8144], ["O", 0.7774, 0.2211, 0.637], ["Ga", 0.825, 0.6263, 0.6813], ["O", 0.7076, 0.6113, 0.7763], ["Ga", 0.4207, 0.8943, 0.667], ["Ga", 0.0756, 0.5652, 0.3993], ["O", 0.0349, 0.4745, 0.7766], ["Ga", 0.8407, 0.7099, 0.4069], ["O", 0.3871, 0.4256, 0.5386], ["Ga", 0.4889, 0.765, 0.8615], ["O", 0.1835, 0.6842, 0.8462], ["O", 0.2961, 0.6397, 0.6637], ["O", 0.3265, 0.6248, 0.3966], ["O", 0.8792, 0.7722, 0.2513], ["Ga", 0.9995, 0.1652, 0.9712], ["O", 0.1744, 0.4446, 0.4017], ["O", 0.8938, 0.5761, 0.901], ["Ga", 0.6186, 0.6557, 0.2314], ["O", 0.5786, 0.8347, 0.4547], ["O", 0.7603, 0.2162, 0.183], ["O", 0.4989, 0.9095, 0.9374], ["O", 0.5126, 0.4415, 0.8474], ["Ga", 0.1586, 0.3722, 0.989], ["O", 0.9876, 0.2073, 0.135], ["O", 0.3052, 0.3185, 0.7156], ["O", 0.5099, 0.0131, 0.3495], ["Ga", 0.753, 0.6446, 0.9371], ["O", 0.8516, 0.0139, 0.5802], ["O", 0.0271, 0.7866, 0.0823], ["Ga", 0.6123, 0.8668, 0.0382], ["O", 0.6388, 0.4259, 0.6349], ["O", 0.9519, 0.8056, 0.4791], ["O", 0.6789, 0.5084, 0.9829], ["O", 0.7508, 0.3695, 0.4276], ["Ga", 0.6439, 0.9803, 0.4263], ["O", 0.1362, 0.0131, 0.1753], ["Ga", 0.7405, 0.2167, 0.8549], ["Ga", 0.0192, 0.4626, 0.6223], ["O", 0.9087, 0.9966, 0.1648], ["O", 0.2897, 0.4337, 0.9337], ["O", 0.4271, 0.0327, 0.7318], ["O", 0.2549, 0.6245, 0.1183]]}, "run_times": ["r²SCAN and HSE06 on the channel's crystal in our DFT code (8 atoms): 8 s on 16 vCPUs (Intel Xeon).", "melt, quench and vibrations of the glass with PET-MAD, 6 runs (125 atoms): 2,671 to 3,158 s each on 4 vCPUs (AMD EPYC).", "r²SCAN relaxation of the glass in our DFT code, 6 runs (125 atoms): 157 to 601 s each on 16 vCPUs (AMD EPYC, Intel Xeon).", "levels of the glass in our DFT code, once with HSE06 and twice with dielectric-dependent PBE0, 6 runs (125 atoms): 372 to 672 s each on 16 vCPUs (AMD EPYC).", "melt and quench of the insulator on the channel with PET-MAD, 10 runs (292 atoms): 791 to 5,777 s each on 16 vCPUs (AMD EPYC, Intel Xeon).", "r²SCAN relaxation of the stack in our DFT code, 10 runs (388 atoms): 163 to 509 s each on 16 vCPUs (AMD EPYC, Intel Xeon)."]}